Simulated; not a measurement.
{"formula": "TiNbGaN", "space_group": "P-6m2", "property": "optical response and colour of a metal", "method": {"name": "r²SCAN", "program": "dft", "known_error": "In our tests on 21 metals, its reflectance near 633 nm missed the measured one by 4 percentage points in the median, but by 19 to 28 in copper, TiN and AuAl₂, and in an earlier test by 38 in VN."}, "notes": ["The spectrum is that of independent particles, without local fields or spin–orbit coupling. The free electrons' damping isn't calculated, but taken as 0.1 eV. The transitions between bands are smeared by 0.1 eV, and their lifetimes, which would smooth peaks and dips, are left out.", "A reflectance is a flat surface's at normal incidence, and the colour is that of its mirror reflection in daylight. They and ε are means over polarisations. The film is free-standing and has that mean ε, and the sunlight is AM1.5G. The sphere is far smaller than the wavelength, and a value for a range is a mean over photon energy. The dip is the lowest clear local minimum from 390 to 750 nm, and its place is only rough.", "The lowest plasmon is taken as the first energy at which ε₁ rises through zero with an ε₂ under 2, or under 5 if that zero is sharp. The strongest peak of energy loss can lie far higher. Over 8 eV ε₁ often grazes zero, so the plasmon can be many eV wide, and another zero could have counted. Its energy hasn't been tested against measurement."], "values": {"unscreened_plasma_energy_of_free_electrons_eV": 4.26, "least_unscreened_plasma_energy_over_polarisations_eV": 2.62, "polarisation_of_plasmon_and_onset": "across c", "lowest_plasmon_eV": 16.31, "interband_onset_eV": null, "reflectance_percent": {"450 nm": 54, "550 nm": 56, "633 nm": 48, "650 nm": 48}, "permittivity_at_633_nm": {"ε1": 9.9, "ε2": 19}, "dip_in_reflectance": {"wavelength_nm": 650, "reflectance_percent": 48}, "interband_ε2": {"0.5 eV": 26, "0.75 eV": 56, "1 eV": 35, "1.25 eV": 21, "1.5 eV": 17, "2 eV": 20, "3 eV": 14, "5 eV": 9.9}, "colour_CIELAB": {"L*": 79, "a*": -6, "b*": 0, "C*": 6}, "sunlight_absorbed_by_an_opaque_piece_percent": 44, "daylight_through_a_10_nm_film_percent": 18, "width_of_hyperbolic_range_eV": 0.0, "absorption_of_a_small_sphere_in_water_um2_per_um3": {"400 to 700 nm": 13, "700 to 1350 nm": 5.9}, "mean_interband_ε2_from_800_to_2500_nm": 33}, "structure": {"cell": {"a": 3.026, "c": 13.565}, "sites": [["Ti", "2g", 0, 0, 0.3415], ["Nb", "2h", "1/3", "2/3", 0.1631], ["Ga", "1a", 0, 0, 0], ["Ga", "1d", "1/3", "2/3", 0.5], ["N", "2i", "2/3", "1/3", 0.2611]], "relaxed_in": "r²SCAN", "starting_structure": "a calculated one from the Open Quantum Materials Database"}, "ground_state": {"method": "r²SCAN", "program": "dft", "energy_above_hull_meV_per_atom": 110, "magnetic_order": "none"}, "notes_on_the_results": {"notes": ["The free electrons' plasma energy is 4.26 eV (4.9 across c and 2.6 along c). The plasmon is given for light polarised across c, where the crystal conducts best. That polarisation's ε₁ first rises through zero at 1.51 eV, but with an ε₂ of 18 that is too damped to count as a plasmon. The lowest zero that is sharp, or has little loss, is the plasmon at 16.31 eV.", "Up to 8 eV, the mean ε₂ of the transitions between bands has local peaks of 56 at 0.8 eV, 27 at 2.3 eV and 13 at 5.5 eV. For light polarised across c, the ε₂ of the transitions between bands is already over 1 at 0.3 eV, the lowest energy that is looked at, so no onset is given. A clear window, in which it stays under 1 just above the plasmon, is looked for only where the plasmon lies under 5 eV.", "The absorption of a small sphere of it in water has no strong, clear peak between 0.5 and 5 eV, but rises to 43 μm² per μm³ by 5 eV. The sphere's plasmon needs ε₁ near −3.5 and a small ε₂.", "From 2.40 eV to 3.27 eV, ε₁ is negative for one polarisation and positive for another, and that is the widest of several such stretches. But to count as hyperbolic it has to be larger in size than ε₂ in both, and no such range is 0.05 eV wide. Within that stretch it comes nearest at 2.56 eV, where ε is −4.7 + 22i across c and 1.7 + 19i along c."]}, "run_times": {"this_property": ["r²SCAN single point with independent-particle optics (8 atoms, 784 k-points, 100 bands, k·p interpolation between the k-points): 82 s on 4 vCPUs (AMD EPYC)."]}}